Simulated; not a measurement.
{"material": "amorphous Hf₆₃Si₂₀La₁₇ oxide", "family": "amorphous high-κ oxides", "design": {"base": "Hf", "second": "La", "second_percent": 17, "third": "Si", "third_percent": 20, "fourth": null, "fourth_percent": 0, "nitrogen": 0}, "nominal_atomic_percent": {"Hf": 21.61, "La": 5.83, "O": 65.69, "Si": 6.86}, "method": "One cell of this glass, which learned potentials quenched from the melt and DFT then relaxed. One cell's values scatter about the glass's. Springs kept the hot anions from pairing. So fast a quench leaves more disorder than a real glass has, and the composition may really crystallise or unmix. VASP then calculated the cells in r²SCAN+rVV10 at one k-point, without spin. A cell counts as relaxed if no force is over 0.15 eV/Å. A learned potential proposes how the ions follow a strain or a field, and directions in which it slides are pinned. That can leave one cell's modulus a fifth too high. The moduli are Voigt's averages, an upper bound. Neighbours are counted within 1.32 times the cation's usual distance to its three nearest anions, and their means are over the cations. The mean bond length averages each kind of bond's median. The formation energy is from the elements' crystals and molecules, whose runs had their own cutoff and k-meshes, with no correction. The electrons' responses are plain r²SCAN's. The spectrum is of independent electrons on a finer mesh, with the empty bands raised by HSE06's shift. Tauc's line is fitted where α is 30,000 to 200,000 per cm, and no gap is given where it ends well below the cells' lowest transitions. The index is at 633 nm, from ε∞ in a finite field, with that spectrum's dispersion.", "check_against_measurements": {"summary": "Against measurements on dense films and bulk glasses of oxides and oxynitrides, this method's mean error, and its root-mean-square error in a change, were: density 1% low and 5% (45 cases); Young's modulus 18% low and 21% (29 cases); index 1% high and 3% (34 cases); dielectric constant κ 3% low and 37% (76 cases); Tauc gap 13% low and 23% (31 cases, and 1 with no value). Over amorphous materials of all sorts, they were 1% high and 2% for 50 bond lengths, and 1% high and 13% for 53 coordination numbers. No formation energy or thermal conductivity was compared.", "properties": {"density": {"bar": "met", "least_change_taken_as_resolved": "12%"}, "Young's modulus": {"bar": "missed, with an error in a change of 21% (23% among films), against a bar of 11% and 64% for predicting no change", "least_change_taken_as_resolved": "26%"}, "refractive index": {"bar": "missed, with an error in a change of 4.1% among films, against a bar of 3.5% and 19% for predicting no change", "least_change_taken_as_resolved": "7%"}, "dielectric constant κ": {"bar": "missed, with an error in a change of 37% (45% among films), against a bar of 15% and 90% for predicting no change", "least_change_taken_as_resolved": "57%"}, "Tauc gap": {"bar": "missed, with an error in a change of 23%, against a bar of 9% and 39% for predicting no change", "least_change_taken_as_resolved": "26%"}, "mean bond length": {"bar": "missed, with an error in a change of 2.7% among films, against a bar of 2% and 22% for predicting no change", "least_change_taken_as_resolved": "4%"}, "mean coordination number": {"bar": "missed, with an error in a change of 13% (15% among films), against a bar of 10% and 69% for predicting no change", "least_change_taken_as_resolved": "17%"}}}, "atoms_in_the_cell": {"Hf": 22, "La": 6, "O": 67, "Si": 7}, "density_g_per_cm3": 7.337, "youngs_modulus_gpa": 112.852, "mean_coordination": 5.829, "mean_bond_length_angstrom": 2.122, "formation_energy_ev_per_atom": -3.57, "bulk_modulus_gpa": 104.226, "shear_modulus_gpa": 42.762, "failures": [], "structure_from_the_learned_potential": {"cubic_cell_side_angstrom": 11.084, "positions_angstrom": {"Hf": [[8.705, 4.778, 2.318], [6.07, 10.077, 0.992], [3.289, 7.639, 1.095], [2.187, 8.149, 5.034], [9.426, 6.057, 8.381], [4.341, 4.661, 8.054], [2.791, 5.415, 3.276], [5.69, 4.691, 2.197], [5.81, 3.375, 5.033], [10.84, 1.303, 10.502], [3.326, 10.404, 9.649], [3.933, 0.111, 4.288], [2.216, 2.207, 8.421], [11.082, 2.601, 2.726], [11.071, 10.154, 3.102], [1.566, 5.338, 6.423], [0.63, 4.881, 0.189], [1.425, 7.272, 8.889], [7.3, 7.577, 3.492], [4.875, 9.786, 6.992], [10.962, 6.734, 3.0], [6.173, 7.698, 9.601]], "La": [[8.094, 10.869, 9.059], [7.472, 0.047, 4.481], [9.629, 8.262, 11.0], [0.19, 10.173, 7.696], [5.693, 2.32, 10.502], [9.844, 2.908, 7.233]], "O": [[8.757, 7.063, 6.815], [10.861, 5.048, 7.047], [1.402, 5.943, 1.814], [0.132, 2.341, 4.75], [9.975, 1.026, 8.586], [2.728, 5.853, 8.13], [8.978, 2.478, 2.566], [2.369, 3.858, 0.11], [5.089, 8.245, 0.403], [0.391, 8.368, 4.262], [5.378, 1.596, 4.297], [5.371, 5.889, 9.236], [2.184, 10.593, 3.057], [7.265, 3.498, 1.077], [10.891, 3.139, 0.708], [3.316, 6.203, 5.214], [3.95, 3.081, 9.233], [7.619, 8.67, 5.173], [2.649, 1.473, 4.935], [6.958, 9.229, 2.544], [8.623, 4.321, 8.352], [4.728, 7.812, 6.485], [4.12, 5.864, 1.709], [10.468, 4.496, 3.166], [6.959, 0.85, 1.546], [10.865, 8.489, 1.873], [5.29, 2.812, 6.995], [9.033, 9.836, 7.019], [9.241, 10.524, 3.415], [7.341, 9.33, 10.693], [5.651, 6.732, 4.161], [1.136, 5.814, 4.443], [6.879, 8.714, 7.805], [2.212, 7.024, 10.703], [4.697, 9.042, 8.934], [2.725, 9.735, 0.586], [1.381, 7.439, 6.733], [2.088, 3.402, 2.64], [8.796, 1.603, 11.01], [10.239, 10.404, 10.367], [4.558, 3.17, 1.337], [0.107, 0.754, 1.814], [1.994, 9.161, 8.831], [9.943, 5.893, 1.088], [1.688, 0.656, 9.732], [6.377, 0.201, 7.106], [3.059, 9.814, 5.699], [7.077, 4.179, 3.685], [5.423, 10.126, 5.023], [5.422, 5.188, 6.293], [4.452, 4.269, 3.796], [1.03, 1.357, 6.996], [2.612, 3.684, 6.941], [4.473, 10.753, 2.28], [0.042, 5.795, 9.645], [7.086, 6.136, 1.882], [7.535, 2.274, 5.997], [10.613, 8.053, 8.79], [7.142, 1.979, 8.713], [5.02, 0.131, 10.656], [0.578, 2.931, 9.227], [2.877, 7.661, 3.12], [0.454, 10.856, 5.093], [3.709, 0.268, 7.943], [8.068, 6.949, 9.661], [2.771, 1.336, 1.101], [9.015, 6.554, 3.545]], "Si": [[2.937, 2.956, 1.292], [8.119, 8.515, 6.711], [8.075, 2.002, 1.303], [6.539, 1.813, 7.237], [2.948, 10.91, 1.669], [1.132, 1.217, 5.377], [4.895, 6.546, 5.563]]}}, "structure_relaxed_by_dft": {"cubic_cell_side_angstrom": 11.091, "positions_angstrom": {"Hf": [[8.719, 4.797, 2.312], [6.055, 10.073, 0.995], [3.272, 7.599, 1.106], [2.284, 8.173, 5.052], [9.422, 6.066, 8.386], [4.356, 4.669, 8.072], [2.814, 5.399, 3.29], [5.708, 4.681, 2.203], [5.834, 3.396, 5.044], [10.852, 1.38, 10.381], [3.302, 10.4, 9.688], [3.937, 0.145, 4.273], [2.284, 2.17, 8.388], [0.011, 2.604, 2.725], [11.066, 10.119, 3.167], [1.598, 5.347, 6.419], [0.645, 4.927, 0.21], [1.425, 7.251, 8.882], [7.305, 7.586, 3.486], [4.835, 9.826, 6.998], [10.985, 6.727, 3.035], [6.18, 7.73, 9.613]], "La": [[8.089, 10.888, 9.065], [7.463, 0.027, 4.522], [9.671, 8.295, 10.993], [0.181, 10.164, 7.695], [5.681, 2.298, 10.543], [9.887, 2.947, 7.162]], "O": [[8.75, 7.067, 6.815], [10.9, 5.107, 7.075], [1.436, 5.985, 1.834], [0.085, 2.356, 4.775], [9.956, 1.064, 8.524], [2.741, 5.842, 8.143], [9.002, 2.488, 2.54], [2.367, 3.862, 0.117], [5.065, 8.252, 0.395], [0.466, 8.34, 4.284], [5.388, 1.616, 4.311], [5.365, 5.934, 9.239], [2.199, 10.511, 3.093], [7.271, 3.504, 1.072], [10.955, 3.118, 0.687], [3.335, 6.17, 5.217], [3.968, 3.089, 9.249], [7.581, 8.66, 5.182], [2.597, 1.487, 4.854], [6.909, 9.246, 2.568], [8.621, 4.323, 8.288], [4.646, 7.865, 6.408], [4.135, 5.844, 1.703], [10.491, 4.517, 3.147], [6.97, 0.848, 1.494], [10.867, 8.479, 1.895], [5.3, 2.832, 7.002], [9.004, 9.845, 7.02], [9.208, 10.43, 3.435], [7.344, 9.343, 10.705], [5.676, 6.709, 4.165], [1.155, 5.786, 4.451], [6.844, 8.698, 7.8], [2.182, 6.976, 10.713], [4.668, 9.056, 8.922], [2.71, 9.72, 0.598], [1.457, 7.45, 6.734], [2.085, 3.415, 2.642], [8.831, 1.621, 10.998], [10.248, 10.435, 10.284], [4.55, 3.158, 1.363], [0.142, 0.733, 1.998], [1.969, 9.154, 8.875], [9.982, 5.896, 1.084], [1.684, 0.664, 9.752], [6.346, 0.207, 7.12], [3.04, 9.897, 5.744], [7.109, 4.174, 3.693], [5.4, 10.144, 5.023], [5.448, 5.217, 6.324], [4.472, 4.263, 3.807], [1.054, 1.347, 6.986], [2.638, 3.68, 6.947], [4.469, 10.785, 2.269], [0.02, 5.806, 9.663], [7.092, 6.141, 1.883], [7.557, 2.26, 6.023], [10.618, 8.038, 8.752], [7.116, 1.969, 8.747], [5.012, 0.112, 10.66], [0.597, 2.913, 9.165], [2.936, 7.652, 3.139], [0.412, 10.861, 5.115], [3.665, 0.321, 7.987], [8.077, 6.971, 9.674], [2.736, 1.318, 1.127], [9.024, 6.564, 3.538]], "Si": [[2.927, 2.945, 1.296], [8.096, 8.514, 6.716], [8.093, 2.009, 1.281], [6.54, 1.82, 7.257], [2.918, 10.891, 1.696], [1.103, 1.219, 5.366], [4.906, 6.55, 5.565]]}}, "run_times": ["melt and quench on the learned potential PET-MAD-S 1.6 (with VASP's single points, to correct its pressure), 6 runs (102 atoms): 9,183 to 26,811 s each on 4 vCPUs (AMD EPYC).", "r²SCAN+rVV10 relaxation in VASP, 6 runs (102 atoms): 401 to 1,119 s each on 16 vCPUs (AMD EPYC, Intel Xeon).", "r²SCAN response to a field in VASP, 4 runs (102 atoms): 1,746 to 4,422 s each on 16 vCPUs (AMD EPYC, Intel Xeon).", "r²SCAN+rVV10 force constants in VASP, 4 runs (102 atoms): 699 to 1,296 s each on 16 vCPUs (AMD EPYC, Intel Xeon).", "r²SCAN+rVV10 elastic constants in VASP, 6 runs (102 atoms): 1,712 to 2,315 s each on 16 vCPUs (AMD EPYC, Intel Xeon).", "HSE06 levels in VASP, 4 runs (102 atoms): 267 to 445 s each on 16 vCPUs (AMD EPYC).", "r²SCAN optical spectrum in VASP, 4 runs (102 atoms): 586 to 1,234 s each on 16 vCPUs (AMD EPYC, Intel Xeon)."]}